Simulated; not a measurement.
{"formula": "AcCr4Am3O12", "space_group": "Pm", "property": "electric field gradients and quadrupole couplings", "method": {"name": "r²SCAN+U (U = 1 eV on Cr)", "program": "dft", "known_error": "In our tests on 74 crystals, none a known magnet or with a U, 83 quadrupole couplings lay typically 10% from the measured ones, but small ones can be far off, and in four salts with nearly degenerate d orbitals Fe's Mössbauer splittings were mostly 1.6 to 3 times too large."}, "notes": ["The gradients are for atoms at rest. Vzz is the tensor's principal value of largest size. A coupling is the size of eQVzz/h, for the isotope's tabulated quadrupole moment Q (Stone, IAEA, INDC(NDS)-0833, 2021). A site's number counts its element's sites in the structure's order.", "Spin–orbit coupling is left out, which can move the gradients at and beside Am. In our tests it moved some heavy elements' by next to nothing, and Bi's in Bi₂Se₃ by over half.", "We haven't compared a gradient at Ac with measurement, so the known error doesn't cover it.", "The remaining notes are on the crystal's structure and ground state.", "Nearly all the compounds of Am from which the hull is built are copies of like elements' compounds, so a missing competing phase is likelier than usual.", "A partly filled 5f shell has several states in r²SCAN, and a calculation can end in one that is up to 0.1 eV per atom above the lowest, with another gap and another ranking of the magnetic orders. In our tests against measurement, r²SCAN bound trivalent americium too weakly, by about 0.8 eV for each Am atom, and tetravalent by 0.4. So it can make americium divalent where it really isn't.", "The ground state's moments on americium are the spins alone, without the orbital moments that spin–orbit coupling brings. In trivalent americium, the usual kind, the orbital moment cancels the spin, so americium may really have no moment.", "r²SCAN puts the filled 5f levels of americium too high and the empty ones too low, so the real gap may be much wider than r²SCAN's, as it was by 1.5 to 2 eV in our tests of three dioxides.", "r²SCAN+U can choose the wrong magnetic order, or give one to a crystal that really has none."], "caution": "Some of these results are doubtful; see the notes after them.", "structure": {"cell": {"a": 5.458, "b": 7.808, "c": 5.48, "beta": 89.74}, "sites": [["Cr", "2c", 0, 0.2537, 0], ["Cr", "2c", 0.4989, 0.2539, 0.4984], ["Ac", "1a", 0.0045, 0, 0.4753], ["Am", "1a", 0.5006, 0, 0.9669], ["Am", "1b", 0.4988, 0.5, 0.0293], ["Am", "1b", 0.9985, 0.5, 0.5337], ["O", "1a", 0.5406, 0, 0.5217], ["O", "1a", 0.9339, 0, -0.0021], ["O", "1b", 0.0649, 0.5, 0.9925], ["O", "1b", 0.4327, 0.5, 0.474], ["O", "2c", 0.2039, 0.2354, 0.7043], ["O", "2c", 0.3032, 0.2179, 0.1952], ["O", "2c", 0.7009, 0.2838, 0.7977], ["O", "2c", 0.7982, 0.2853, 0.298]], "relaxed_in": "r²SCAN+U (U = 1 eV on Cr)", "starting_structure": "a guess, made by putting other elements into another crystal's structure, with its cell estimated from like compounds, by learned potentials and a fit to DFT's volumes"}, "values": {"sites": {"Cr1": {"Vzz_1e21_V_per_m2": -0.83, "asymmetry": 0.61, "isotope": "53Cr", "quadrupole_coupling_size_MHz": 3.01, "highest_NQR_line_MHz": 1.6}, "Cr2": {"Vzz_1e21_V_per_m2": 0.93, "asymmetry": 0.9, "isotope": "53Cr", "quadrupole_coupling_size_MHz": 3.37, "highest_NQR_line_MHz": 1.9}, "Ac": {"Vzz_1e21_V_per_m2": 29.1, "asymmetry": 0.05}, "Am1": {"Vzz_1e21_V_per_m2": null}, "Am2": {"Vzz_1e21_V_per_m2": null}, "Am3": {"Vzz_1e21_V_per_m2": null}, "O1": {"Vzz_1e21_V_per_m2": 4.8, "asymmetry": 0.48, "Vzz_axis": "along b (towards a neighbouring Cr)", "isotope": "17O", "quadrupole_coupling_size_MHz": 2.97, "highest_NQR_line_MHz": 0.856}, "O2": {"Vzz_1e21_V_per_m2": 4.36, "asymmetry": 0.36, "Vzz_axis": "along b (towards a neighbouring Cr)", "isotope": "17O", "quadrupole_coupling_size_MHz": 2.7, "highest_NQR_line_MHz": 0.791}, "O3": {"Vzz_1e21_V_per_m2": 4.23, "asymmetry": 0.32, "Vzz_axis": "along b (towards a neighbouring Cr)", "isotope": "17O", "quadrupole_coupling_size_MHz": 2.62, "highest_NQR_line_MHz": 0.769}, "O4": {"Vzz_1e21_V_per_m2": 4.16, "asymmetry": 0.11, "Vzz_axis": "along b (towards a neighbouring Cr)", "isotope": "17O", "quadrupole_coupling_size_MHz": 2.57, "highest_NQR_line_MHz": 0.77}, "O5": {"Vzz_1e21_V_per_m2": 4.9, "asymmetry": 0.85, "Vzz_axis": "towards a neighbouring Cr", "isotope": "17O", "quadrupole_coupling_size_MHz": 3.03, "highest_NQR_line_MHz": 0.822}, "O6": {"Vzz_1e21_V_per_m2": 4.13, "asymmetry": 0.23, "isotope": "17O", "quadrupole_coupling_size_MHz": 2.55, "highest_NQR_line_MHz": 0.758}, "O7": {"Vzz_1e21_V_per_m2": 4.04, "asymmetry": 0.46, "isotope": "17O", "quadrupole_coupling_size_MHz": 2.5, "highest_NQR_line_MHz": 0.722}, "O8": {"Vzz_1e21_V_per_m2": 4.43, "asymmetry": 0.25, "isotope": "17O", "quadrupole_coupling_size_MHz": 2.74, "highest_NQR_line_MHz": 0.812}}}, "ground_state": {"method": "r²SCAN+U", "program": "dft", "energy_above_hull_meV_per_atom": 13, "magnetic_order": "ferrimagnetic"}, "notes_on_the_results": {"notes": ["In 10²¹ V/m², Vzz comes out as −31.9 (asymmetry 0.97) at Am1, −28.2 (asymmetry 0.94) at Am2 and +31.0 (asymmetry 0.66) at Am3. That isn't given as a value, since the f shell may be partly filled, and this calculation can't be relied on for which of its orbitals are filled.", "By Löwdin's projections, O1's p orbital along the axis of Vzz holds 1.59 electrons, and the two across it 1.68 each on average; O5's p orbital along the axis of Vzz holds 1.59 electrons, and the two across it 1.69 each on average; O8's p orbital along the axis of Vzz holds 1.60 electrons, and the two across it 1.69 each on average. These counts move charge from anions to cations, so they compare only between sites with like neighbours, and to about 0.03 electron. In our tests an imbalance of under 0.2 electron followed the gradient poorly.", "The gradients are those of the magnetic state, whose order, uneven filling of the orbitals or slight distortion can give a site a gradient or an asymmetry that the structure's symmetry forbids. Where it makes a site's atoms differ, the largest is given. Vzz runs from −0.83 to −0.65 at Cr1 and from +0.80 to +0.93 at Cr2. An NQR line leaves out the hyperfine field of that order, which would split it.", "Where the asymmetry is near 1, Vzz's sign and axis say little.", "The remaining notes are on the crystal's structure and ground state.", "The electrons with a U may settle in several states, and this is the lowest that a search found in this cell."]}, "run_times": {"this_property": ["r²SCAN+U single point with electric field gradients (20 atoms, 168 k-points, spin-polarised): 1.8 min on 16 vCPUs (AMD EPYC).", "r²SCAN+U single point (20 atoms, 168 k-points, spin-polarised): 2.2 min on 16 vCPUs (AMD EPYC).", "Together these used 64 vCPU-minutes."]}}